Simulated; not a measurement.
{"step": "MoOCl4* → MoCl4* + O*", "covered_by": "I*, 7 in the cell, or 5.2 a nm²", "face": "Mo₃Si(110)", "about": "Part of a network of reactions for the thermal atomic layer deposition of Mo3Si on itself. The slab was cut from the crystal at rev-vdW-DF2's lattice (a = 4.891 Å), and is 6.7 Å thick, with its lowest 44% of atoms held and Si outermost. In rev-vdW-DF2 it had the lowest surface energy of 15 endings of 5 low-index faces that aren't polar, each in its smallest cell, at chemical potentials midway between those of the film's equilibria with its two neighbouring solids. In rev-vdW-DF2's tests of this slab with Cl, CO and an adatom, a finer k-mesh than the energies' moved an energy of adsorption by up to 0.008 eV (0.5%), a wider cell (where the site was the same) by 0.005 eV (0.3%), and more held layers by 0.05 eV (3.1%), where the percentages are of those energies' mean size.", "method": "Plane-wave PAW DFT in our DFT code. rev-vdW-DF2 made the structures and vibrations, from starts that learned potentials proposed, and r²SCAN+rVV10, optB88-vdW and RPBE are single points on those structures. optB88-vdW is close kin to rev-vdW-DF2, so their agreement shows little. RPBE has no dispersion, so it binds large fragments too weakly, to the slab and to each other. A star marks what is adsorbed. Energies are electronic, with no zero-point energy unless they say so. PET-MAD ran with D3 dispersion. The slab is Mo48Si24, with its lowest 32 atoms held, in a cell of 1.35 nm² by 25 Å, with a dipole correction. Its k-mesh is 2×2 shifted for structures and 3×3 shifted for energies, which are extrapolated from a Gaussian smearing of 0.2 eV. Each energy had a search for lower electronic states. rev-vdW-DF2's also tested for a magnet, and the other methods have spin only where it found one. In a bond or a structure the slab's atoms are marked (s) and the layer's (l), and z is from the slab's highest atom under the layer alone. Atoms count as bonded within 1.22 times the sum of their covalent radii plus 0.1 Å, and hollows of different stacking aren't told apart. Wavenumbers are with the slab held still, so by the reduced mass the stretch of a bond to one of its atoms is too low, by up to about half where that atom is much the lighter. The layer is held still too, so the stretch of a heavy atom's bond to one of its light atoms can be several times too low. The layer's copies are spectators, and whatever the equation names is added to them. Every structure has that same count, which stay whole on the slab but are arranged anew, and its energy is taken against the layer alone, as its own search arranged it, which needn't be the lowest way. What is added can squeeze the spectators into the rest of a small cell, which can cost more than on a wide face at this coverage. Only a metal atom that is added, bare or in a complex, may bond to spectators, and not if one of its ligands is their like. Any other bond to one counts as another species, and so as another step. Whether such a layer would form, or last at a process's temperature, isn't tested here. Each reactant and product is at its lowest found, in a cell of its own with the whole layer. But MoOCl4* was sought by landing the free molecule, so a lower form may lie behind a barrier. A path may pass through such a form, and the values still count from the given one.", "the_layer_alone_in_rev-vdW-DF2": {"copies_by_their_bonds": {"I to 1 Mo and 1 Si": 7}}, "search": "The learned potential PET-MAD began 18 scans and 40 guesses with the bonds half made, tried tops in 64 further arrangements of the spectators, and refined the lowest. DFT tried 3 of its lowest paths, and a lower one may exist. Moves between sites, of the spectators too, are taken to be faster than the step.", "known_errors": ["Against 15 barriers of small molecules on Ru, Rh, Ir and NiAl, derived from measurements (three are those of functionals that match molecular beams, one of them RPBE), the mean absolute error was 0.41 eV (46% of the mean size) in rev-vdW-DF2, 0.50 (55%) in r²SCAN+rVV10, 0.35 (39%) in optB88-vdW and 0.16 (18%) in RPBE. On average rev-vdW-DF2 put the 7 from the gas 0.56 eV (77%) too low, the 5 splittings on the surface 0.29 eV (31%) too low and the 3 recombinations 0.28 eV (22%) too high. In rev-vdW-DF2, 29 differences between them of over 0.2 eV (0.87 on average) were 58% off, and 86% had the right sign. So rev-vdW-DF2 missed our pass mark (0.2 eV and 25%, with differences under 50% off and 85% right in sign). RPBE met it. Trends between faces are barely tested. No measured case had a halogen, a precursor or a large ligand, or was on Mo or a silicide.", "In all 26 whole reactions that were checked against tabulated enthalpies (of metal halides, carbonyls and RuO₄), all four methods put the way from the gaseous precursor to the film too far uphill, by a mean 1.6 to 1.9 eV a molecule (47% to 57% of the mean size). Their spread doesn't show this error, and how it's shared among the steps is unknown.", "That check is of clean faces. Among spectators only two values were checked, water's binding among O on Ru and CO's barrier to burning among O on Rh (with 0.44 of a layer, against the measured 0.5), and the mean absolute error was 0.18 eV (20% of the mean size) in rev-vdW-DF2, 0.33 (37%) in r²SCAN+rVV10, 0.18 (21%) in optB88-vdW and 0.27 (30%) in RPBE. These are too few for a pass.", "A lower arrangement may exist. A fragment that is no step's reactant has seldom had such a start.", "Of 161 random states and tops on covered faces, a search twice as long from another seed found one lower by over 0.1 eV for 29 (18%), by 1.12 eV at most, and only a higher one for 25. It found one for 1 of the 2 that had none.", "In 14 random cases with no spin in the narrower cells, VASP's r²SCAN+rVV10 gave the saddles' heights over their two ends within 0.008 eV of this program's on average (1.0% of their mean size), and 0.04 eV at worst."], "outcome": "The top is a saddle that was converged on DFT's forces, with a negative curvature along its mode. DFT relaxations from its two sides gave the structures before and after it. Those could stop at 0.05 eV/Å, so either may be a shelf and no true minimum.", "top_above_the_reactants_eV": {"covered": {"rev-vdW-DF2": 1.26, "r²SCAN+rVV10": 1.53, "optB88-vdW": 1.44, "RPBE": 2.05, "range": "0.79 eV, 50% of their mean size (0.27 eV without RPBE)"}, "clean": {"rev-vdW-DF2": 0.47, "r²SCAN+rVV10": 0.45, "optB88-vdW": 0.46, "RPBE": 0.45}}, "top_above_the_free_molecule_eV": {"covered": {"rev-vdW-DF2": -1.01, "r²SCAN+rVV10": -1.15, "optB88-vdW": -1.02, "RPBE": 1.58, "range": "2.73 eV, 229% of their mean size (0.14 eV without RPBE)", "signs": "differ, but only by RPBE's"}, "clean": {"rev-vdW-DF2": -3.01, "r²SCAN+rVV10": -3.22, "optB88-vdW": -3.04, "RPBE": -1.19}}, "rise_of_the_top_from_the_clean_face_eV": {"rev-vdW-DF2": 2.0, "r²SCAN+rVV10": 2.07, "optB88-vdW": 2.02, "RPBE": 2.77, "range": "0.77 eV, 35% of their mean size (0.07 eV without RPBE)", "signs": "agree"}, "entrance": "PET-MAD pressed the molecule through the layer onto the slab and lifted it off in several ways, and DFT relaxed only the highest point of the lowest one or two, with the height of its centre held and springs that keep its bonds from stretching far, which can raise it. A point whose layer then moved by over 0.8 Å is passed over, so the easiest way in may be lower. It lay 1.7 Å from the slab, and at -0.77 eV against the free molecule in rev-vdW-DF2. So no clear barrier over the gas was seen, but the potential may hide one further in. In rev-vdW-DF2 it takes 1.9 eV/Å to hold it there, so it's on a steep slope, and the top lies elsewhere. The layer moved by up to 0.6 Å in that relaxation, so a point further in may lie higher.", "rates": {"about": "By transition-state theory, at kT/h over the highest in free energy of the top and the two sides, with no tunnelling, diffusion or count of equivalent paths. Where two fragments meet, a constant is per site, and is to be multiplied by both coverages. The adsorbate's atoms vibrate harmonically on a rigid slab, with imaginary modes and those under 50 cm⁻¹ raised to that, which understates the entropy of what is loosely bound. They leave out the layer's own vibrations and the entropy of its arrangements. The products apart have no energy here, so no rise to them is counted.", "°C": [200, 300, 400], "forward": {"rev-vdW-DF2_zero_point_change_to_the_top_eV": 0.0, "rev-vdW-DF2_prefactor_over_the_top_at_300_°C_per_s": "6.1e+11", "log10_rate_constant_per_s": {"rev-vdW-DF2": [-1.6, 0.8, 2.4], "r²SCAN+rVV10": [-4.5, -1.6, 0.4], "optB88-vdW": [-3.5, -0.8, 1.0], "RPBE": [-10.1, -6.3, -3.6], "range": [8.5, 7.1, 6.0], "range_without_RPBE": [2.9, 2.4, 2.0]}}, "from_the_gas": {"about": "Of an ideal gas that is trapped at every collision, and then either leaves or takes this step, on 15 sites a nm². It assumes a free way to where the path begins, which may be a ready hole in the layer, so the real chance may be orders of magnitude lower.", "collisions_per_site_and_s_at_10_Pa": [5100.0, 4600.0, 4300.0], "log10_chance_per_collision_if_the_way_in_is_free": {"rev-vdW-DF2": [0.0, 0.0, 0.0], "r²SCAN+rVV10": [0.0, 0.0, 0.0], "optB88-vdW": [0.0, 0.0, 0.0], "RPBE": [-23.5, -20.3, -18.1], "range": [23.5, 20.3, 18.1], "range_without_RPBE": [0.0, 0.0, 0.0]}}}, "in_rev-vdW-DF2": {"apart": {"MoOCl4*": "Cl to 1 Mo; O to 1 Si; Mo to a spectator's I"}, "along_the_path": {"before": {"eV_against_the_top_on_the_structures_mesh": -0.54, "parting_Mo1–O6_Å": 2.08, "bonded": "Mo to 2 Mo and 1 Si; Cl to 1 Mo (×2); Cl to 1 Si; O to 1 Mo and 1 Si"}, "top": {"eV_against_the_top_on_the_structures_mesh": 0.0, "parting_Mo1–O6_Å": 2.66, "bonded": "Mo to 2 Mo and 1 Si; Cl to 1 Mo (×2); Cl to 1 Si; O to 1 Mo and 1 Si"}, "after": {"eV_against_the_top_on_the_structures_mesh": -0.14, "parting_Mo1–O6_Å": 3.17, "bonded": "Mo to 2 Mo and 1 Si; Cl to 1 Mo (×2); Cl to 1 Si; O to 2 Mo and 1 Si"}}, "at_the_top": {"bonds_to_the_slab_Å": {"Mo1–Mo(s)": [2.51, 3.27], "Mo1–Si(s)": [2.53], "Cl2–Mo(s)": [2.52], "Cl3–Si(s)": [2.21], "Cl4–Mo(s)": [2.48], "O6–Si(s)": [1.66], "O6–Mo(s)": [2.11]}, "own_bonds_Å": {"Mo1–Cl2": 2.38, "Mo1–Cl3": 2.49, "Mo1–Cl4": 2.55, "Mo1–Cl5": 2.35}, "bader_charge_e": -2.38, "bader_charges_e": {"Mo1": 1.17, "Cl2": -0.5, "Cl3": -0.64, "Cl4": -0.53, "Cl5": -0.51, "O6": -1.36}, "work_function_eV": {"the_layer_alone": 4.86, "with_it": 5.39}, "wavenumbers_cm-1": "180i 59 73 113 121 139 147 168 175 205 221 243 254 276 310 347 410 637", "to_the_nearest_spectators_Å": ["Cl3–I(l) 3.29", "Cl4–I(l) 3.48", "Cl3–I(l) 3.53"], "structure_Å": "Mo1 0.00 0.00 1.67; Cl2 -0.88 2.19 2.01; Cl3 -2.37 -0.61 2.13; Cl4 2.53 -0.18 1.85; Cl5 0.24 -1.09 3.74; O6 -0.05 -2.46 0.65; Mo(s) -0.36 -0.83 -0.67; Mo(s) -1.19 2.14 -0.49; Si(s) 1.21 1.38 -0.08; Si(s) -2.79 -0.08 0.03; Mo(s) 2.88 -0.54 -0.58; Si(s) 1.38 -3.00 -0.01; I(l) -4.85 1.55 2.20; I(l) 2.78 -3.64 2.08; I(l) -2.58 -4.07 2.77"}}, "notes": ["MoOCl4* is bound differently on the clean face (Mo to 2 Mo and 1 Si; Cl to 1 Mo (×2); Cl to 1 Si; O to 1 Mo and 1 Si), so the two faces' values are of unlike states."], "run_times": ["a search for a fragment's layers with the learned potential PET-MAD (84 atoms): 1,198 s on 16 vCPUs (AMD EPYC).", "anneals by molecular dynamics, and relaxations with a learned potential, and not DFT (79 atoms): 34 s on one shared H100.", "relaxations with a learned potential, and not DFT (79 atoms): 1 s on one shared H100.", "rev-vdW-DF2 relaxation of a slab in our DFT code, 5 runs (79 atoms): 76 to 94 s each on 16 vCPUs (AMD EPYC).", "rev-vdW-DF2 single point on a slab in our DFT code, with a search for lower electronic states, 4 runs (79 to 85 atoms): 55 to 483 s each on 16 vCPUs (AMD EPYC).", "a search for a fragment's poses with the learned potential PET-MAD (78 atoms): 909 s on 16 vCPUs (AMD EPYC).", "a search for a step's saddles with the learned potential PET-MAD, 2 runs (78 to 85 atoms): 770 to 1,231 s each on 16 vCPUs (AMD EPYC).", "a search for a fragment's poses among spectators with the learned potential PET-MAD (85 atoms): 1,101 s on 16 vCPUs (Intel Xeon).", "rev-vdW-DF2 search for a saddle and its ends in our DFT code, with the learned potential PET-MAD choosing the steps (85 atoms): 1,045 s on 16 vCPUs (Intel Xeon).", "r²SCAN+rVV10 single point on a slab in our DFT code, with a search for lower electronic states, 2 runs (79 to 85 atoms): 160 to 261 s each on 16 vCPUs (AMD EPYC).", "optB88-vdW single point on a slab in our DFT code, with a search for lower electronic states, 2 runs (79 to 85 atoms): 75 to 144 s each on 16 vCPUs (AMD EPYC, Intel Xeon).", "RPBE single point on a slab in our DFT code, with a search for lower electronic states, 2 runs (79 to 85 atoms): 39 to 43 s each on 16 vCPUs (AMD EPYC).", "rev-vdW-DF2 force constants of an adsorbate by finite differences in our DFT code (85 atoms): 1,329 s on 16 vCPUs (Intel Xeon)."]}